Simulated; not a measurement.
{"formula": "Y4Pd3Si", "space_group": "Pmm2", "property": "surface energy and work function", "of": {"face": "(0 1 1)", "terminations": ["Y, with Pd at 0.21 Å and Pd at 0.85 Å beneath it as cut", "Y, with Pd at 0.21 Å and Si at 0.86 Å beneath it as cut"]}, "method": {"name": "r²SCAN on a slab", "program": "dft", "known_error": "In our r²SCAN tests, work functions were 0.2 eV too low on average and up to 0.7 (37 faces of 16 crystals), and five elements' mean surface energies within 21% of measurement; compounds' are untested."}, "notes": ["The surface stress is rough: in our test on one face of a metal, it went from 0.8 to 1.9 N/m with the mesh and the thickness.", "The cut breaks 17.6 Y–Pd (2.96 to 2.99 Å), 13.2 Y–Y (3.65 to 3.75 Å), 4.4 Y–Si (2.98 Å), 2.2 Pd–Pd (2.80 Å) and 2.2 Pd–Si (2.69 Å) bonds per nm², for the two new faces together.", "The slab's two sides differ, so its energy and stress are their means, and any pair of numbers is in the order of the terminations.", "The slab is bare and stoichiometric. A learned potential (PET-OMat) chose its cut and starting positions, from which r²SCAN relaxed it, with its middle held. A reconstruction may have been missed, and no other thickness was tried."], "values": {"mean_surface_energy_J_per_m2": 1.48, "work_function_eV": [3.56, 3.3], "mean_tensile_surface_stress_averaged_over_directions_N_per_m": 1.0, "outer_atoms_move_out_from_slab_middle_A": [{"Y": -0.24}, {"Y": -0.17}]}, "structure": {"cell": {"a": 3.937, "b": 4.28, "c": 10.692}, "sites": [["Y", "1a", 0, 0, 0], ["Y", "1b", 0, 0.5, 0.2764], ["Y", "1c", 0.5, 0, 0.4973], ["Y", "1d", 0.5, 0.5, 0.7787], ["Pd", "1a", 0, 0, 0.7223], ["Pd", "1b", 0, 0.5, 0.5534], ["Pd", "1c", 0.5, 0, 0.2128], ["Si", "1d", 0.5, 0.5, 0.0599]], "relaxed_in": "r²SCAN", "starting_structure": "a calculated one from the Alexandria database", "slab": {"atoms": 24, "thickness_A": 11.9, "surface_cell": {"a": 3.94, "b": 11.52, "gamma": 90.0}}}, "ground_state": {"method": "r²SCAN", "program": "dft", "energy_above_hull_meV_per_atom": 21, "magnetic_order": "none"}, "notes_on_the_results": {"notes": ["Another cut of this face gives 1.52 J/m², as the mean of its two sides."]}, "run_times": {"this_property": ["The learned potential PET-OMat, first guess at the structure, which DFT may not use (8 atoms): 8 s on 4 vCPUs (AMD EPYC).", "The learned potential PET-OMat, screening and relaxations of candidate slabs, 3 runs (at most 112 atoms): from 25 s (1 face) to 2.5 min (13 faces) on 16 vCPUs (Intel Xeon), summing to 3.8 min.", "r²SCAN relaxation in a fixed cell, 5 runs (cell with vacuum): from 12 s (8 atoms, 90 k-points, 4 steps) to 72 s (24 atoms, 40 k-points, 6 steps) on 16 vCPUs, summing to 3.9 min.", "r²SCAN single point, 2 runs (8 atoms, 182 k-points, cell with vacuum): 37 to 44 s each on 4 vCPUs (Intel Xeon).", "r²SCAN single point, 6 runs: from 12 s (8 atoms, 1,274 k-points) to 40 s (24 atoms, 84 k-points, cell with vacuum) on 16 vCPUs (AMD EPYC), summing to 2.6 min.", "Together these used 2.9 vCPU-hours.", "These runs were for 5 cuts of its faces together."]}}